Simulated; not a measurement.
{"formula": "HfTiMoRh", "space_group": "P4mm", "property": "electric field gradients and quadrupole couplings", "method": {"name": "r²SCAN", "program": "dft", "known_error": "In our tests on 74 crystals, 83 quadrupole couplings of various elements lay typically 10% from the measured ones, and within 25% four times in five, though small ones can be far off."}, "notes": ["The gradients are for atoms at rest. Vzz is the tensor's principal value of largest size. A coupling is the size of eQVzz/h, for the isotope's tabulated quadrupole moment Q (Stone, IAEA, INDC(NDS)-0833, 2021).", "Spin–orbit coupling is left out, which can move the gradients at and beside Hf. In our tests it moved some heavy elements' by next to nothing, and Bi's in Bi₂Se₃ by over half."], "caution": "Some of these results are doubtful; see the notes after them.", "structure": {"cell": {"a": 3.195, "c": 6.432}, "sites": [["Hf", "1a", 0, 0, 0], ["Ti", "1a", 0, 0, 0.4962], ["Mo", "1b", 0.5, 0.5, 0.2651], ["Rh", "1b", 0.5, 0.5, 0.7446]], "relaxed_in": "r²SCAN", "starting_structure": "a calculated one from the Alexandria database"}, "values": {"sites": {"Hf": {"Vzz_1e21_V_per_m2": null}, "Ti": {"Vzz_1e21_V_per_m2": 0.21, "asymmetry": 0.0, "Vzz_axis": "along c", "isotope": "49Ti", "quadrupole_coupling_size_MHz": 1.23, "highest_NQR_line_MHz": 0.263}, "Mo": {"Vzz_1e21_V_per_m2": 9.25, "asymmetry": 0.0, "isotope": "95Mo", "quadrupole_coupling_size_MHz": 4.92, "highest_NQR_line_MHz": 1.48}, "Rh": {"Vzz_1e21_V_per_m2": -6.66, "asymmetry": 0.0}}}, "ground_state": {"method": "r²SCAN", "program": "dft", "energy_above_hull_meV_per_atom": 46, "magnetic_order": "none"}, "notes_on_the_results": {"notes": ["In 10²¹ V/m², Vzz comes out as +0.1 (asymmetry 0.00) at Hf. That isn't given as a value, since it changes much with the k-points.", "At Ti, a coarser mesh of k-points changes the gradient by 8%.", "At Mo and Rh, a coarser mesh of k-points may change the gradient by up to a quarter, or by 0.04 × 10²¹ V/m² where it is small."]}, "run_times": {"this_property": ["r²SCAN single point with electric field gradients (4 atoms, 15,000 k-points): 30 s on 16 vCPUs (AMD EPYC).", "r²SCAN single point with electric field gradients (4 atoms, 5,832 k-points): 54 s on 4 vCPUs (AMD EPYC).", "Together these used 12 vCPU-minutes."]}}